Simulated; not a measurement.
{"material": "amorphous SiO₂/largely crystalline HfO₂ with an oxide layer of 50% Ag and 50% Tl", "family": "dipole layers between amorphous silica and largely crystalline hafnia", "design": {"dopant": "Ag", "codopant": "Tl", "share": 50}, "added_cations_1e14_per_cm2": {"Ag": 3.63, "Tl": 3.63}, "method": "Learned potentials made this structure. NEP89 quenched the two films, and PET-MAD relaxed them, and then, with every mass set to 25 u, melted the middle of the stack at 5000 K, held it at 3200 K for 4.5 ps, cooled it to 1400 K in 9 ps and then to 100 K, and relaxed it. r²SCAN at 500 eV (PAW, Γ point, dipole correction) then relaxed it for up to 12 steps, towards 0.12 eV/Å. Atoms tagged 0 stayed where the potentials put them, and those tagged 2 moved as one body. The undoped stacks' and crystalline oxides' values were calculated beforehand in the DFT code, with the same PAW files. A threshold shift is the vacuum step of a blank, which is the same stack with a layer of HfO₂, less this stack's.", "check_against_measurements": "This method missed its check: for six elements, differences between mean shifts were 0.32 V off, where 0.25 was allowed and predicting no change gives 0.44. That supports a large change's direction, and not its size. The other quantities are unchecked. No measured shift was compared for Ag. No measured shift was compared for Tl.", "limits": "There is no silicon channel, gate metal or fixed charge, and the layer was put at the interface by hand. The potentials have no explicit long-range electrostatics. PET-MAD's energies favour large dipoles more than r²SCAN's do, so it probably exaggerates differences between layers. The slab's free faces can set its gap. The melt's height is fixed by an assumed volume for each oxide, which the added thickness mostly repeats.", "note": "This is one small glass. Its step scatters from glass to glass by 0.6 to 1.2 V, depending on the layer, so only the mean of many is a prediction. A state's shares are as the DFT code divides it among the atoms, and another division would give other shares.", "zero_of_the_shifts": "The blank only adds HfO₂ to HfO₂, which should shift nothing, yet its vacuum step lies 0.26 ± 0.05 V from that of the stack with no layer, for an unknown cause. So the zero of these shifts is unsure by about that much, and those from the blank were mostly more negative than the measured ones.", "threshold_shift_of_all_cells_V": {"mean": -0.949, "standard_error": 0.081, "cells": 123, "mean_from_the_stack_with_no_layer": -0.672}, "r2SCAN": {"vacuum_step_hafnia_less_silica_eV": 0.367, "slab_gap_eV": 2.279, "highest_filled_state_shares": {"O": 0.53, "Si": 0.0, "Hf": 0.02, "Tl": 0.12, "Ag": 0.33}, "lowest_empty_state_shares": {"O": 0.32, "Si": 0.01, "Hf": 0.05, "Tl": 0.26, "Ag": 0.36}, "threshold_shift_V": -1.989, "largest_force_left_eV_per_angstrom": 0.141, "dopants": {"Ag": {"effective_coordination_number": 2.87, "oxygen_bond_angstrom": 2.292, "share_of_its_oxygens_on_Si": 0.18, "share_of_its_oxygens_on_Hf": 0.91}, "Tl": {"effective_coordination_number": 2.13, "oxygen_bond_angstrom": 2.396, "share_of_its_oxygens_on_Si": 0.12, "share_of_its_oxygens_on_Hf": 0.88}}, "Si_O_Si_bridges": 47, "oxygens_on_one_Si": 2, "O_O_bonds": 0}, "structure_from_the_learned_potentials": {"cell_angstrom": [10.5, 10.5, 29.0], "elements": "O Si O Si O O O Si Si Si Si O O O O O O O Si O O O O O O O O Si Si O O O Si Si Si Si O O O O O Si O Si Si O O Si O O O Si Si Si O O Si O O O O O O O O O O Si Si O O Si O O O O Hf O Hf O Hf O O O O O O O Hf O O O O Hf O Hf Hf Hf Hf Hf O O O O O O O O Hf Hf O O O O O O O O Hf Hf O O Hf O Hf O O Hf O Hf O Hf O O Hf O Hf O Hf Hf O Hf O O Tl Ag O Tl Tl Tl O Ag O Ag O Ag", "tags": "111000110111011110001100110111010010110011110001111000000001000001000001122112111111121221121221221122221211112111222112122222222112112122121122111111111111", "positions_angstrom": [[8.285, 4.517, 11.992], [2.702, 2.211, 13.502], [7.251, 2.783, 10.037], [8.991, 2.382, 6.439], [5.299, 9.043, 7.338], [9.316, 6.219, 5.353], [1.742, 0.926, 13.148], [7.678, 0.44, 11.539], [4.609, 7.704, 7.921], [1.331, 3.624, 11.303], [4.959, 1.83, 11.787], [1.916, 0.136, 10.528], [9.418, 9.768, 7.701], [8.087, 1.822, 12.351], [6.907, 5.642, 9.731], [2.467, 3.43, 12.453], [4.264, 5.18, 9.675], [3.86, 3.095, 8.226], [1.38, 1.75, 6.798], [6.755, 5.609, 5.346], [0.518, 2.172, 11.258], [4.895, 7.624, 9.51], [10.026, 8.776, 5.352], [5.055, 3.831, 6.087], [5.841, 3.185, 12.036], [8.479, 0.606, 10.112], [8.08, 2.36, 7.793], [5.435, 6.191, 10.238], [9.504, 5.531, 11.538], [9.474, 7.121, 12.046], [10.437, 7.407, 7.551], [6.02, 0.572, 11.51], [5.292, 5.45, 6.019], [2.692, 6.386, 6.37], [2.813, 1.057, 9.52], [8.342, 5.941, 8.979], [5.394, 6.477, 11.783], [9.565, 5.518, 9.915], [0.071, 2.704, 6.711], [8.96, 0.892, 5.735], [1.95, 4.034, 9.857], [0.97, 0.641, 11.737], [0.393, 4.802, 11.945], [9.546, 8.711, 11.545], [9.948, 10.167, 6.202], [8.339, 5.241, 7.538], [8.464, 3.611, 5.52], [7.611, 1.512, 9.062], [8.09, 9.407, 11.943], [0.019, 9.888, 12.186], [4.214, 1.621, 13.247], [4.161, 2.634, 6.704], [5.199, 0.071, 7.853], [8.218, 5.172, 5.919], [0.951, 0.298, 6.2], [2.693, 2.35, 6.033], [10.4, 7.28, 5.92], [2.547, 5.174, 7.463], [3.906, 0.121, 8.831], [10.153, 8.666, 10.036], [8.208, 7.57, 8.82], [5.4, 6.366, 7.386], [3.919, 6.022, 5.336], [6.625, 0.3, 8.561], [1.715, 1.569, 8.361], [3.8, 1.874, 10.626], [4.995, 1.237, 6.727], [9.597, 8.398, 8.55], [3.162, 4.442, 8.791], [3.12, 7.67, 7.264], [1.366, 6.71, 5.518], [7.422, 3.182, 11.619], [5.326, 4.712, 17.987], [1.832, 9.755, 23.66], [1.833, 6.257, 23.664], [2.567, 4.499, 17.711], [3.945, 4.456, 19.4], [1.83, 2.755, 23.66], [6.719, 9.606, 18.145], [0.239, 6.276, 19.944], [4.289, 0.961, 19.599], [2.933, 6.238, 19.534], [2.449, 0.526, 16.985], [5.388, 6.289, 20.056], [7.799, 1.548, 18.535], [4.237, 4.508, 21.651], [8.176, 6.292, 19.955], [9.486, 4.513, 21.649], [2.983, 8.006, 23.236], [5.458, 9.666, 20.016], [5.434, 0.769, 17.998], [9.49, 8.005, 21.651], [10.429, 0.598, 17.827], [2.979, 1.006, 23.233], [6.758, 1.008, 21.847], [1.491, 6.308, 17.95], [0.397, 9.755, 22.131], [5.648, 6.257, 22.135], [4.026, 8.032, 19.503], [9.326, 7.963, 19.499], [9.483, 1.012, 21.648], [1.512, 4.508, 21.846], [9.523, 9.759, 23.599], [9.521, 2.76, 23.6], [7.733, 4.334, 18.438], [9.525, 6.257, 23.606], [7.949, 7.71, 17.876], [0.214, 9.724, 20.025], [1.418, 9.763, 18.31], [9.459, 4.644, 19.492], [6.762, 4.509, 21.845], [2.268, 2.724, 14.95], [10.266, 2.802, 19.931], [5.44, 7.94, 18.035], [4.233, 1.007, 21.65], [7.084, 6.257, 23.663], [4.274, 9.758, 23.608], [2.931, 9.912, 19.653], [6.406, 2.795, 17.73], [8.228, 1.008, 23.232], [2.694, 8.135, 17.897], [4.274, 6.255, 23.604], [8.233, 8.006, 23.235], [1.517, 8.007, 21.844], [2.979, 4.505, 23.234], [7.081, 2.759, 23.661], [6.764, 8.006, 21.846], [5.644, 2.758, 22.134], [7.083, 9.756, 23.661], [9.391, 0.955, 19.47], [3.039, 2.468, 19.048], [5.645, 9.756, 22.135], [4.654, 2.655, 16.498], [8.203, 9.67, 19.531], [0.394, 2.758, 22.131], [10.321, 5.108, 17.705], [8.231, 4.508, 23.234], [1.508, 1.006, 21.844], [2.836, 2.565, 16.992], [0.396, 6.258, 22.135], [5.402, 2.783, 19.947], [6.71, 6.181, 18.57], [4.239, 8.013, 21.653], [4.271, 2.757, 23.603], [3.526, 8.141, 15.638], [9.196, 3.944, 16.324], [7.439, 2.76, 16.005], [4.456, 8.518, 12.14], [8.718, 0.938, 15.55], [9.382, 7.751, 15.789], [7.14, 9.984, 16.236], [1.662, 4.865, 14.993], [1.614, 6.689, 15.953], [5.452, 0.741, 15.405], [0.167, 8.103, 17.949], [0.838, 0.405, 15.419]]}, "structure_after_r2SCAN": {"cell_angstrom": [10.5, 10.5, 29.0], "elements": "O Si O Si O O O Si Si Si Si O O O O O O O Si O O O O O O O O Si Si O O O Si Si Si Si O O O O O Si O Si Si O O Si O O O Si Si Si O O Si O O O O O O O O O O Si Si O O Si O O O O Hf O Hf O Hf O O O O O O O Hf O O O O Hf O Hf Hf Hf Hf Hf O O O O O O O O Hf Hf O O O O O O O O Hf Hf O O Hf O Hf O O Hf O Hf O Hf O O Hf O Hf O Hf Hf O Hf O O Tl Ag O Tl Tl Tl O Ag O Ag O Ag", "tags": "111000110111011110001100110111010010110011110001111000000001000001000001122112111111121221121221221122221211112111222112122222222112112122121122111111111111", "positions_angstrom": [[8.307, 4.502, 11.98], [2.792, 2.16, 13.534], [7.299, 2.79, 10.032], [8.991, 2.382, 6.439], [5.299, 9.043, 7.338], [9.316, 6.219, 5.353], [1.777, 0.924, 13.169], [7.694, 0.42, 11.518], [4.609, 7.704, 7.921], [1.367, 3.606, 11.346], [4.984, 1.804, 11.754], [1.939, 0.14, 10.541], [9.418, 9.768, 7.701], [8.107, 1.794, 12.333], [6.902, 5.656, 9.722], [2.477, 3.406, 12.521], [4.274, 5.188, 9.646], [3.86, 3.095, 8.226], [1.38, 1.75, 6.798], [6.755, 5.609, 5.346], [0.547, 2.163, 11.272], [4.888, 7.626, 9.504], [10.026, 8.776, 5.352], [5.055, 3.831, 6.087], [5.861, 3.164, 12.007], [8.498, 0.593, 10.089], [8.08, 2.36, 7.793], [5.431, 6.199, 10.231], [9.529, 5.516, 11.532], [9.506, 7.108, 12.024], [10.437, 7.407, 7.551], [6.043, 0.55, 11.452], [5.292, 5.45, 6.019], [2.692, 6.386, 6.37], [2.821, 1.06, 9.529], [8.342, 5.941, 8.979], [5.383, 6.458, 11.778], [9.566, 5.506, 9.902], [0.071, 2.704, 6.711], [8.96, 0.892, 5.735], [1.981, 4.024, 9.885], [1.005, 0.638, 11.768], [0.419, 4.798, 11.929], [9.58, 8.702, 11.546], [9.948, 10.167, 6.202], [8.339, 5.241, 7.538], [8.464, 3.611, 5.52], [7.618, 1.509, 9.067], [8.124, 9.395, 11.916], [0.062, 9.866, 12.177], [4.258, 1.548, 13.184], [4.161, 2.634, 6.704], [5.199, 0.071, 7.853], [8.218, 5.172, 5.919], [0.951, 0.298, 6.2], [2.693, 2.35, 6.033], [10.4, 7.28, 5.92], [2.547, 5.174, 7.463], [3.906, 0.121, 8.831], [10.172, 8.652, 10.025], [8.208, 7.57, 8.82], [5.4, 6.366, 7.386], [3.919, 6.022, 5.336], [6.625, 0.3, 8.561], [1.715, 1.569, 8.361], [3.82, 1.897, 10.594], [4.995, 1.237, 6.727], [9.597, 8.398, 8.55], [3.162, 4.442, 8.791], [3.12, 7.67, 7.264], [1.366, 6.71, 5.518], [7.445, 3.162, 11.627], [5.985, 4.615, 18.022], [2.522, 9.679, 23.702], [2.524, 6.181, 23.706], [3.205, 4.361, 17.797], [4.629, 4.308, 19.438], [2.521, 2.678, 23.702], [7.374, 9.408, 18.14], [0.928, 6.19, 19.955], [5.064, 0.874, 19.658], [3.628, 6.096, 19.631], [3.186, 0.285, 16.838], [6.087, 6.214, 20.1], [8.715, 1.737, 18.487], [4.928, 4.431, 21.692], [8.87, 6.229, 19.993], [10.177, 4.437, 21.691], [3.673, 7.93, 23.278], [6.172, 9.537, 20.025], [6.334, 0.766, 18.135], [10.181, 7.929, 21.693], [11.402, 0.726, 17.962], [3.67, 0.929, 23.275], [7.448, 0.932, 21.889], [2.171, 6.17, 18.107], [1.087, 9.679, 22.172], [6.338, 6.181, 22.177], [4.721, 7.898, 19.567], [10.005, 7.929, 19.53], [10.174, 0.936, 21.69], [2.202, 4.431, 21.888], [10.214, 9.683, 23.64], [10.212, 2.684, 23.642], [8.41, 4.312, 18.423], [10.215, 6.181, 23.648], [8.624, 7.632, 17.916], [0.92, 9.627, 20.051], [2.152, 9.656, 18.35], [10.11, 4.556, 19.536], [7.452, 4.432, 21.886], [2.578, 2.602, 15.052], [11.02, 2.773, 20.017], [6.075, 7.791, 18.038], [4.924, 0.93, 21.692], [7.775, 6.18, 23.705], [4.965, 9.682, 23.65], [3.683, 9.822, 19.634], [7.102, 2.743, 17.697], [8.919, 0.931, 23.274], [3.376, 7.955, 17.975], [4.965, 6.178, 23.646], [8.924, 7.93, 23.276], [2.207, 7.93, 21.886], [3.67, 4.428, 23.276], [7.771, 2.683, 23.703], [7.455, 7.929, 21.888], [6.334, 2.682, 22.176], [7.773, 9.68, 23.703], [10.157, 0.955, 19.488], [3.723, 2.267, 19.06], [6.335, 9.68, 22.177], [5.215, 2.485, 16.578], [8.938, 9.687, 19.408], [1.085, 2.681, 22.173], [10.982, 5.004, 17.746], [8.922, 4.431, 23.276], [2.199, 0.93, 21.886], [3.409, 2.406, 17.047], [1.087, 6.182, 22.176], [6.066, 2.726, 20.007], [7.4, 6.093, 18.612], [4.93, 7.936, 21.695], [4.961, 2.68, 23.644], [4.269, 7.826, 15.754], [9.871, 3.832, 16.325], [8.026, 2.749, 15.944], [4.381, 8.422, 12.301], [9.112, 0.802, 15.527], [10.292, 7.44, 15.796], [7.541, 9.859, 16.22], [1.997, 4.713, 15.207], [2.209, 6.586, 16.048], [5.414, 0.098, 15.887], [0.849, 8.041, 17.988], [1.235, 0.232, 15.604]]}, "run_times": ["melt and quench of 2 cells with the learned potential PET-MAD, 64 runs (156 atoms): 1,989 to 6,281 s each on 4 vCPUs (AMD EPYC, Intel Xeon).", "r²SCAN relaxation, 124 runs (156 atoms): 122 to 889 s each on 16 vCPUs (AMD EPYC, Intel Xeon).", "HSE06 single point, 4 runs (156 atoms): 450 to 810 s each on 16 vCPUs (AMD EPYC, Intel Xeon)."]}